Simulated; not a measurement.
{"formula": "Ag3Sb", "space_group": "Pmmn", "property": "Bader charges", "method": {"name": "r²SCAN, with Bader's analysis of the density", "program": "our DFT code", "known_error": "In our tests on over 100 crystals, our DFT code's and VASP's mean charges of an element differed by 0.01 e in the median, and by about 0.3 e at most, in perchlorates, where our DFT code's match a calculation with all the electrons."}, "notes": ["A Bader charge is not an oxidation state: in a salt it's usually smaller, and in an alloy it also counts how the atoms share the space.", "Our own script averages the atoms' charges, and gives any maximum of the density on a bond between two like atoms of a non-metal or metalloid to those atoms.", "Electrons between the atoms, as in an electride, count as an atom's unless the density has a maximum there.", "The values leave out spin–orbit coupling."], "values": {"mean_charges_e": {"Ag": 0.03, "Sb": -0.1}, "mean_basin_volumes_Å3": {"Ag": 18.0, "Sb": 23.8}}, "structure": {"origin_choice": 2, "cell": {"a": 4.872, "b": 5.999, "c": 5.327}, "sites": [["Ag", "2a", 0.25, 0.25, 0.1734], ["Ag", "4e", 0.25, 0.0016, 0.6534], ["Sb", "2b", 0.25, 0.75, 0.1711]], "relaxed_in": "r²SCAN", "starting_structure": "a measured one from the Crystallography Open Database"}, "ground_state": {"method": "r²SCAN", "program": "our DFT code", "energy_above_hull_meV_per_atom": 44, "magnetic_order": "none"}, "run_times": {"this_property": ["Our DFT code, r²SCAN single point with Bader charges (8 atoms, 560 k-points): 21 s on 4 vCPUs (AMD EPYC)."]}}